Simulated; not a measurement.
{"formula": "CoCu3Be4", "space_group": "P4/mmm", "property": "plasma frequency and Fermi velocity", "method": {"name": "r²SCAN", "program": "The DFT code and BoltzTraP2 26.3.1", "known_error": "In our tests on 28 metals, its plasma frequencies missed the measured ones by 13% in the median and were mostly too high, most of all in the magnets Fe and FeSn, at 1.7 and 2.6 times the measured."}, "notes": ["BoltzTraP2 interpolated the bands from 637 irreducible k-points. The sums over the Fermi surface are at 300 K, without spin–orbit coupling. The plasma frequency is Drude's, unscreened. All electrons are taken to have one mean free path λ, which isn't calculated. Correlations that make electrons heavier are left out.", "The remaining notes are on the crystal's structure and ground state.", "r²SCAN puts the magnetic metals Cr, Fe and Co too low in energy beside many of their compounds, so one that has been made can seem unstable, most of all where that element is among its competing phases."], "structure": {"cell": {"a": 2.628, "c": 10.745}, "sites": [["Co", "1a", 0, 0, 0], ["Cu", "1b", 0, 0, 0.5], ["Cu", "2g", 0, 0, 0.243], ["Be", "2h", 0.5, 0.5, 0.1093], ["Be", "2h", 0.5, 0.5, 0.3751]], "relaxed_in": "r²SCAN", "starting_structure": "a calculated one from the Alexandria database"}, "values": {"plasma_frequency_eV": 6.42, "rms_fermi_velocity_1e5_m_per_s": 8.0, "resistivity_times_mean_free_path_1e-16_ohm_m2": 9.88, "lowest_plasma_frequency_eV": 5.09, "highest_plasma_frequency_eV": 7.0, "resistivity_times_mean_free_path_along_best_axis_1e-16_ohm_m2": 8.32, "resistivity_times_mean_free_path_along_worst_axis_1e-16_ohm_m2": 15.8}, "ground_state": {"method": "r²SCAN", "program": "dft", "energy_above_hull_meV_per_atom": 6, "magnetic_order": "none"}, "notes_on_the_results": {"notes": ["The plasma frequency is 7.00 eV in the ab plane and 5.09 along c, with a root mean square of 6.42. On their own k-mesh, these sums have 0.23 states per eV and atom at the Fermi level.", "The resistivity times λ is 8.32 × 10⁻¹⁶ Ω m² in the ab plane and 15.8 along c, with a harmonic mean of 9.88."]}, "run_times": {"this_property": ["r²SCAN single point with band energies, 4 runs (8 atoms, 576 k-points): from 11 s (bands at 110 k-points) to 22 s (bands at 320 k-points) on 4 vCPUs (Intel Xeon), summing to 61 s.", "r²SCAN single point with band energies (8 atoms, 576 k-points, bands at 637 k-points): 6 s on 16 vCPUs (Intel Xeon).", "BoltzTraP2, band interpolation and Boltzmann transport, 3 runs (8 atoms, 6 bands): from 13 s (266 irreducible k-points) to 20 s (637 irreducible k-points) on 4 vCPUs (AMD EPYC), summing to 47 s.", "Together these used 8.8 vCPU-minutes."]}}